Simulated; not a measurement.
{"formula": "Ti5TaAl4", "space_group": "P4/mmm", "property": "magnetic ground state among collinear orders", "method": {"name": "r²SCAN", "program": "dft", "known_error": "On metals with no moment on V to Ni or in an f shell in our tests, it told rightly whether a magnet has a net moment or is an antiferromagnet in 4 of 7, gave moments to 7 of 18 that have no magnetic order, and made weak magnets' moments several times too large. Its competing phases and elements may have used any of our builds. Put on one zero, their energies agreed within 0.13 meV per atom in nine of ten, but about one magnetic run in fifty ended in another state."}, "notes": ["The moments are spins alone, and a site's is that within a sphere whose radius is about 0.4 of its atom's shortest bond.", "A label such as Ti1 counts that element's sites, in the structure's order.", "The values with spin–orbit coupling rest on a further run, with no atom moved and the spins started along c. All the others leave it out.", "The polarisation is averaged over about 0.1 eV.", "r²SCAN can give a metal moments that are too large, or that the real one lacks, and can choose the wrong order."], "caution": "Some of these results are doubtful; see the notes after them.", "values": {"magnetic_order": "ferrimagnetic", "kind_of_order_is_decided_in_this_method": false, "net_moment_μB_per_formula_unit": 1.09, "magnetisation_T": 0.077, "site_moments_μB": {"Ti1": -0.71, "Ti2": 0.73, "Ta": 0.03}, "spin_polarisation_at_fermi_level_percent": 10, "with_spin_orbit": {"sizes_of_spin_moments_μB": {"Ti": {"from": 0.02, "to": 0.75}}, "net_spin_moment_μB_per_formula_unit": 0.8}, "without_it_on_the_same_k_points": {"sizes_of_spin_moments_μB": {"Ti": {"from": 0.01, "to": 0.75}}, "net_spin_moment_μB_per_formula_unit": 0.83}, "list_of_orders": [{"order": "the ground state's order (spins opposed in all of the Ti1–Ti2 pairs at 2.90 Å, none of the Ti1–Ti1 pairs at 3.33 Å and none of the Ti2–Ti2 pairs at 9.05 Å)", "energy_meV_per_magnetic_atom": 0}, {"order": "spins opposed in all of the Ti1–Ti2 pairs at 2.90 Å, none of the Ti1–Ti1 pairs at 3.33 Å and all of the Ti2–Ti2 pairs at 9.05 Å", "energy_meV_per_magnetic_atom": 4.5}, {"order": "spins opposed in all of the Ti1–Ti2 pairs at 2.90 Å, all of the Ti1–Ti1 pairs at 3.33 Å and all of the Ti2–Ti2 pairs at 9.05 Å (0.6 μB on Ti)", "energy_meV_per_magnetic_atom": 13.7}]}, "structure": {"cell": {"a": 3.333, "c": 14.855}, "sites": [["Ti", "1a", 0, 0, 0], ["Ti", "2g", 0, 0, 0.1953], ["Ti", "2g", 0, 0, 0.3973], ["Ta", "1d", 0.5, 0.5, 0.5], ["Al", "2h", 0.5, 0.5, 0.0975], ["Al", "2h", 0.5, 0.5, 0.297]], "relaxed_in": "r²SCAN", "starting_structure": "a calculated one from the Alexandria database"}, "ground_state": {"method": "r²SCAN", "program": "dft", "energy_above_hull_meV_per_atom": 89}, "notes_on_the_results": {"notes": ["By their coarse meshes of k-points, the list's energies can be several meV off.", "The magnetic order is undecided, since the lowest states are too close to rank with confidence. One of them has opposed spins and no net moment, and the values are for another. Spins are opposed in all of the Ti1–Ti2 pairs at 2.90 Å and in none of the Ti1–Ti1 pairs at 3.33 Å.", "This is the lowest state found from 14 collinear starts. The list's distances and energies, per magnetic atom, are from rougher runs with fewer k-points, on the structure relaxed from parallel spins. Some spins of a parallel start turned over by themselves, so there is no relaxed parallel state to compare with. The list leaves out further states, from +15.1 up. The atoms that count as magnetic here are 3/5 of the Ti."]}}